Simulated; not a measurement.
{"step": "AlClF* → AlF* + Cl*", "face": "RuAl(110)", "about": "Part of a network of reactions for the thermal atomic layer deposition of RuAl on itself. The slab was cut from the crystal at rev-vdW-DF2's lattice (a = 2.993 Å), and is 6.3 Å thick, with its lowest 50% of atoms held and Al and Ru outermost. In rev-vdW-DF2 its surface energy is 42% above that of the lowest face that was tried, (100), at chemical potentials midway between those of the film's equilibria with its two neighbouring solids. In rev-vdW-DF2's tests of this slab with Cl, CO and an adatom, a finer k-mesh than the energies' moved an energy of adsorption by up to 0.007 eV (0.4%), a wider cell (where the site was the same) by 0.01 eV (0.6%), and more held layers by 0.05 eV (2.7%), where the percentages are of those energies' mean size. The clean slab has no moment in rev-vdW-DF2, but r²SCAN+rVV10 has a magnetic state that is 1 meV an atom lower, which isn't used.", "method": "Plane-wave PAW DFT in our DFT code. rev-vdW-DF2 made the structures and vibrations, from starts that learned potentials proposed, and r²SCAN+rVV10, optB88-vdW and RPBE are single points on those structures. optB88-vdW is close kin to rev-vdW-DF2, so their agreement shows little, and RPBE has no dispersion, so it binds large fragments too weakly. A star marks what is adsorbed. Each fragment is alone in its cell on a clean face, where a film that grows is crowded and rough. Energies are electronic, with no zero-point energy unless they say so. The slab is Al32Ru32, with its lowest 32 atoms held, in a cell of 1.01 nm² by 22.5 Å, with a dipole correction. Its k-mesh is 2×2 shifted for structures and 3×3 for energies, which are extrapolated from a Gaussian smearing of 0.2 eV. Each energy had a search for lower electronic states. rev-vdW-DF2's also tested for a magnet, and the other methods have spin only where it found one. Wavenumbers are with the slab held still, so by the reduced mass the stretch of a bond to one of its atoms is too low, by up to about half where that atom is much the lighter. Reactants and products are each at their lowest found, and apart, from runs that aren't among those timed here. Atoms count as bonded within 1.22 times the sum of their covalent radii plus 0.1 Å, and hollows of different stacking aren't told apart.", "search": "The learned potential PET-MAD began 18 scans and 40 guesses with the bonds half made, and refined the lowest, which it also tried at 24 other places. Another learned potential climbed from 32 copies of the lowest tops. DFT tried 3 of the lowest paths, and a lower one may exist. Moves between sites and conformers are taken to be faster than the step. One calculator jumped between all these structures, which is the likely cause of any warning on its trajectory's energy.", "known_errors": ["Against 15 barriers of small molecules on Ru, Rh, Ir and NiAl, derived from measurements (three are those of functionals that match molecular beams, one of them RPBE), the mean absolute error was 0.41 eV (46% of the mean size) in rev-vdW-DF2, 0.50 (55%) in r²SCAN+rVV10, 0.35 (39%) in optB88-vdW and 0.16 (18%) in RPBE. On average rev-vdW-DF2 put the 7 from the gas 0.56 eV (77%) too low, the 5 splittings on the surface 0.29 eV (31%) too low and the 3 recombinations 0.28 eV (22%) too high. In rev-vdW-DF2, 29 differences between them of over 0.2 eV (0.87 on average) were 58% off, and 86% had the right sign. So rev-vdW-DF2 missed our pass mark (0.2 eV and 25%, with differences under 50% off and 85% right in sign). RPBE met it. Trends between faces are barely tested. No measured case had a halogen, a precursor or a large ligand, or was on Mo or a silicide.", "In all 26 whole reactions that were checked against tabulated enthalpies (of metal halides, carbonyls and RuO₄), all four methods put the way from the gaseous precursor to the film too far uphill, by a mean 1.6 to 1.9 eV a molecule (47% to 57% of the mean size). Their spread doesn't show this error, and how it's shared among the steps is unknown.", "A random 162 steps were searched again on PET-MAD alone, about three times as hard and from another seed. In rev-vdW-DF2 its top was over 0.1 eV lower (about 14% of a typical barrier) in 24, and that much higher in 11. Only 10 of the lower ones were converged saddles that lead to the products, and those were at most 0.5 eV lower.", "As a test of the program alone, VASP made r²SCAN+rVV10 single points on the same structures for 1099 steps of smaller fragments without spin. Its barriers differed from our DFT code's by a mean 0.004 eV (0.6% of their mean size), and by at most 0.03."], "outcome": "The top is a saddle that was converged on DFT's forces, with a negative curvature along its mode. DFT relaxations from its two sides gave the structures before and after it. Those could stop at 0.05 eV/Å, so either may be a shelf and no true minimum.", "top_above_the_reactants_eV": {"rev-vdW-DF2": 0.13, "r²SCAN+rVV10": 0.11, "optB88-vdW": 0.16, "RPBE": 0.2, "range": "0.09 eV, 60% of their mean size (0.05 eV without RPBE)"}, "reaction_energy_eV": {"rev-vdW-DF2": -0.16, "r²SCAN+rVV10": -0.18, "optB88-vdW": -0.1, "RPBE": -0.02, "range": "0.16 eV, 139% of their mean size (0.08 eV without RPBE)", "signs": "too near zero to tell"}, "rates": {"about": "By transition-state theory, at kT/h over the highest in free energy of the top and the two sides, with no tunnelling, diffusion or count of equivalent paths. Where two fragments meet, a constant is per site, and is to be multiplied by both coverages. The adsorbate's atoms vibrate harmonically on a rigid slab, with imaginary modes and those under 50 cm⁻¹ raised to that, which understates the entropy of what is loosely bound.", "°C": [200, 300, 400], "forward": {"rev-vdW-DF2_zero_point_change_to_the_top_eV": -0.01, "rev-vdW-DF2_prefactor_over_the_top_at_300_°C_per_s": "1.6e+12", "log10_rate_constant_per_s": {"rev-vdW-DF2": [10.9, 11.2, 11.3], "r²SCAN+rVV10": [11.1, 11.3, 11.5], "optB88-vdW": [10.6, 10.9, 11.1], "RPBE": [10.2, 10.5, 10.8], "range": [0.9, 0.8, 0.7], "range_without_RPBE": [0.5, 0.4, 0.4]}}, "backward": {"rev-vdW-DF2_zero_point_change_to_the_top_eV": -0.01, "rev-vdW-DF2_prefactor_over_the_top_at_300_°C_per_s": "4.1e+12", "log10_rate_constant_per_s": {"rev-vdW-DF2": [9.6, 10.2, 10.5], "r²SCAN+rVV10": [9.6, 10.1, 10.5], "optB88-vdW": [10.0, 10.5, 10.8], "RPBE": [10.4, 10.8, 11.1], "range": [0.8, 0.7, 0.6], "range_without_RPBE": [0.4, 0.4, 0.3]}}}, "in_rev-vdW-DF2": {"apart": {"AlClF*": "Al to 2 Al and 2 Ru; Cl to 1 Ru", "AlF*": "Al to 2 Al and 2 Ru", "Cl*": "Cl to 1 Al and 2 Ru"}, "along_the_path": {"before": {"eV_against_the_top_on_the_structures_mesh": -0.12, "parting_Al1–Cl2_Å": 2.24, "bonded": "Al to 2 Al and 2 Ru; Cl to 1 Ru"}, "top": {"eV_against_the_top_on_the_structures_mesh": 0.0, "parting_Al1–Cl2_Å": 2.61, "bonded": "Al to 2 Al and 2 Ru; Cl to 1 Al and 1 Ru"}, "after": {"eV_against_the_top_on_the_structures_mesh": -0.3, "parting_Al1–Cl2_Å": 3.38, "bonded": "Al to 2 Al and 2 Ru; Cl to 1 Al and 2 Ru"}}, "at_the_top": {"bonds_to_the_slab_Å": {"Al1–Ru(s)": [2.44, 2.51], "Al1–Al(s)": [2.86, 2.94], "Cl2–Ru(s)": [2.54], "Cl2–Al(s)": [2.55]}, "own_bonds_Å": {"Al1–Cl2": 2.61, "Al1–F3": 1.66}, "bader_charge_e": 0.33, "bader_charges_e": {"Al1": 1.89, "Cl2": -0.69, "F3": -0.87}, "work_function_eV": {"clean": 4.91, "with_it": 5.51}, "d_band_centre_of_the_bonded_atoms_when_clean_eV": -0.83, "largest_move_of_a_slab_atom_Å": 0.16, "wavenumbers_cm-1": "70i 52 64 130 159 181 215 256 821", "structure_Å": "Al1 0.00 0.00 1.95; Cl2 -0.40 -2.57 2.23; F3 -0.13 0.31 3.57; Al(s) -1.72 1.13 -0.03; Al(s) 1.72 -1.29 -0.06; Ru(s) 0.91 1.17 0.02; Ru(s) -0.98 -1.35 0.08; Al(s) 0.05 -3.78 0.03"}}, "run_times": ["a search for a fragment's poses with the learned potential PET-MAD (67 atoms): 244 s on 16 vCPUs (AMD EPYC).", "a search for a step's saddles with the learned potential PET-MAD (67 atoms): 370 s on 16 vCPUs (Intel Xeon).", "rev-vdW-DF2 search for a saddle and its ends in our DFT code, with the learned potential PET-MAD choosing the steps (67 atoms): 381 s on 16 vCPUs (AMD EPYC).", "rev-vdW-DF2 relaxation of a slab in our DFT code (64 atoms): 22 s on 16 vCPUs (AMD EPYC).", "rev-vdW-DF2 single point on a slab in our DFT code, with a search for lower electronic states, 3 runs (64 to 67 atoms): 40 to 566 s each on 16 vCPUs (AMD EPYC, Intel Xeon).", "r²SCAN+rVV10 single point on a slab in our DFT code, with a search for lower electronic states, 2 runs (64 to 67 atoms): 60 to 94 s each on 16 vCPUs (AMD EPYC).", "optB88-vdW single point on a slab in our DFT code, with a search for lower electronic states, 2 runs (64 to 67 atoms): 49 to 61 s each on 16 vCPUs (Intel Xeon).", "RPBE single point on a slab in our DFT code, with a search for lower electronic states, 2 runs (64 to 67 atoms): 22 to 48 s each on 16 vCPUs (Intel Xeon).", "searches for saddles and their ends with a learned potential, and not DFT (67 atoms): 18 s on one shared H100.", "rev-vdW-DF2 force constants of an adsorbate by finite differences in our DFT code (67 atoms): 322 s on 16 vCPUs (Intel Xeon)."]}